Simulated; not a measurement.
{"formula": "Ni4CoO8", "space_group": "C2/m", "property": "magnetocrystalline anisotropy and orbital moments", "method": {"name": "r²SCAN with spin–orbit coupling, by second variation with a local stand-in for r²SCAN's exchange–correlation kernel in the spins' response", "program": "dft", "known_error": "On 20 ferromagnetic metals in our tests, given their measured structures and orders, it had the measured easy direction for 15 and the anisotropy constant within a factor of two for 10, but another order can reverse its sign."}, "notes": ["The finest k-mesh has 2,688 points, with 81 empty bands and a smearing of 0.1 eV.", "An element's sites are numbered as they come in the structure.", "The remaining notes are on the crystal's structure and ground state.", "r²SCAN+U can choose the wrong magnetic order, or give one to a crystal that really has none."], "caution": "The crystal's structure or ground state is in some doubt; see the notes after the results.", "structure": {"cell": {"a": 9.774, "b": 5.6, "c": 5.719, "beta": 124.12}, "sites": [["Ni", "2a", 0, 0, 0], ["Ni", "2d", 0, 0.5, 0.5], ["Ni", "4e", 0.25, 0.25, 0], ["Co", "2b", 0, 0.5, 0], ["O", "4i", 0.2489, 0, 0.2135], ["O", "4i", 0.2655, 0, 0.7981], ["O", "8j", 0.0208, 0.2637, 0.7876]], "relaxed_in": "r²SCAN+U (U = 2.4 eV on Ni and 2.3 eV on Co)", "starting_structure": "a calculated one from the Materials Project"}, "values": {"anisotropy_constant_MJ_per_m3": null}, "ground_state": {"method": "r²SCAN+U", "program": "dft", "energy_above_hull_meV_per_atom": 75, "magnetic_order": "ferromagnetic"}, "notes_on_the_results": {"notes": ["None of the figures below is given as a value, since it is an oxide or a halide that comes out as a metal, which is often false and then spoils the anisotropy.", "Spin–orbit coupling is added to the collinear state by second variation. In r²SCAN the spin moments within atomic spheres are Ni1 1.36, Ni2 1.46, Co −0.11, O1 0.04 μB. This calculation leaves out the U, so its moments and gap differ from the ground state's. The net spin moment gives μ₀M = 0.27 T.", "The easiest direction comes out as [1 0 0.54]. Spins along [0.17 0 1] cost 0.0123 meV per magnetic atom more, and along b, the hardest, 0.0248. The barrier between the first two is K = 0.0305 MJ/m³, to within about 0.0025 from the k-points and their smearing.", "Orbital moments within atomic spheres, in second variation, with the spins along [1 0 0.54] and then along [0.17 0 1], and positive where parallel to the atom's spin: Ni1 0.063 and 0.061; Ni2 0.069 and 0.074; Co 0.004 and 0.007 μB.", "The remaining notes are on the crystal's structure and ground state.", "The crystal comes out as a metal with its U, which suits insulators: a U favours moments, and an order of charges or orbitals that would open a gap can be missed."]}, "run_times": {"this_property": ["r²SCAN single point with force-theorem magnetic anisotropy, 2 runs (13 atoms, 336 k-points, spin-polarised): 51 s and 6.6 min (2,688-point k-mesh for the non-self-consistent bands) on 16 vCPUs (AMD EPYC).", "pymatgen, Ewald sums of magnetic dipoles: 1 s on 4 vCPUs (AMD EPYC).", "Together these used 2.0 vCPU-hours."]}}